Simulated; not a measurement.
{"subject": "Segregation of Ti to the coincidence interface of Cu(111) with two sheets of 2H-MoS2", "series": ["Guests at the coincidence interface of Cu(111) with two sheets of 2H-MoS2, in which the guest changes", "Ti at the interfaces of Cu (fcc), in which the other material or the faces that meet changes"], "method": "Plane-wave PAW r²SCAN+rVV10, at a cutoff of 450 eV, with no spin–orbit coupling, zero-point energy or entropy. The periodic cell has 186 sites and one guest for every 1.04 nm² of the interface, 11.0 Å from its images. Its size is fixed, and its second interface, whose atoms are held, is 12.5 Å away across the Cu. The learned potential PET-MAD proposed forms at the interface from 29 starts. r²SCAN+rVV10 relaxed 7 of those forms, mostly the likeliest to be lowest. The perfect crystal, in a cell of 108 sites, was searched likewise. The starts had the guest both on sites and in holes, and an atom that it replaces goes to the perfect crystal. A guest beside a vacancy wasn't tried, and a large one may lie lower there. Nor was it tried on the sites of the MoS2 or inside that, where it may lie lower. Relaxations ran to 0.015 eV/Å, looser than the program's default, on 4 k-points with a Gaussian smearing of 0.25 eV. Each energy is a single point on 24 k-points, at a smearing of 0.15 eV, with a search for lower electronic states, extrapolated to no smearing. In those the program solves a few k-points and interpolates to the rest, which isn't its default, and the search's trials take a coarser mesh. The other cells' meshes are about as dense. The other methods are such single points on r²SCAN+rVV10's lowest structures, scaled to their own volume of Cu: rev-vdW-DF2 (360 eV, lengths × 1.0138) and RPBE+D4 (360 eV, lengths × 0.998). Neighbours are an element's atoms up to 1.25 times as far as its nearest. A segregation energy is a form's energy less that of the guest's lowest form in the perfect crystal, so a negative one means that the interface binds it. Whether the guest would dissolve or precipitate isn't tested.", "known_errors": "In our tests on 6 cases at interfaces, twice the area moved the lowest segregation energy by 0.04 eV on average (8% of the mean size, and at most 0.11 eV), and the change in the work of separation by 0.07 eV on average (8% of the mean size, and at most 0.18 eV). Harder searches on other potentials found a form over 0.05 eV lower, in the bulk or at the interface, in none of 20 random cases, and on the faces in 4 of 20. None of those tests had a compound wire or SiO2. ", "lab_check": "Too few measurements could be compared to pass or fail our segregation energies at interfaces. Against the only one, a loosely measured enthalpy at Al's interface with Al₂O₃, r²SCAN bound the guest too weakly, by 57% of the measured size.", "clean_interface": {"method": "r²SCAN+rVV10", "surface_cells_of_wire_and_partner": [19, 12], "angle_between_their_shortest_lattice_vectors_deg": 6.6, "wire_strain_percent": 0, "partner_principal_strains_percent": [-0.2, -0.2], "wire_thickness_A": 12.5, "partner_thickness_A": 11.7, "wire_atoms_in_a_full_layer": 19, "wire_atoms_added_at_the_interface": 0, "wires_outer_layers": [{"atoms": 19, "spacing_from_the_partners_first_layer_A": 2.32}], "pairs_across_the_interface": {"Cu-Mo": {"shortest_A": 3.98}, "Cu-S": {"shortest_A": 2.3, "within_2.84_A": {"pairs_per_nm2": 17.3, "mean_A": 2.55}}}, "work_of_separation_J_m2": 1.04, "work_of_parting_one_layer_within_the_wire_J_m2": 3.53, "found_by": "learned potentials' searches over translations and the number of the wire's atoms, with the lowest forms relaxed in r²SCAN+rVV10. The orientation and termination were chosen, and the interface was kept sharp."}, "in_the_perfect_crystal": [{"form": "in place of Cu", "r²SCAN+rVV10": {"site_without_the_guest": {"neighbours": "12 Cu at a mean 2.52 Å", "Voronoi_volume_A3": 11.3}, "guest_to_neighbours_A": {"Cu": [2.56, 2.56, 2.56, 2.56, 2.56, 2.56, 2.56, 2.56, 2.56, 2.56, 2.56, 2.56]}, "guest_Voronoi_volume_A3": 11.9, "largest_move_of_the_host_A": 0.04, "guest_Bader_charge_e": 1.39, "guest_Hirshfeld_moment_muB": 0.0}, "rev-vdW-DF2": {"guest_Hirshfeld_moment_muB": 0.0}, "RPBE+D4": {"guest_Hirshfeld_moment_muB": 0.0}}], "at_the_interface": [{"form": "in place of Cu, 0.5 Å from the plane (the roomiest site)", "such_places_per_nm2": 0.96, "r²SCAN+rVV10": {"site_without_the_guest": {"neighbours": "9 Cu at a mean 2.48 Å and 3 S at a mean 3.04 Å", "Voronoi_volume_A3": 12.6}, "guest_off_that_site_A": 0.76, "guest_to_neighbours_A": {"S": [2.43, 2.43, 2.43], "Cu": [2.62, 2.62, 2.62, 2.62, 2.62, 2.62, 3.01, 3.02, 3.02], "Mo": [3.17]}, "guest_Voronoi_volume_A3": 13.1, "largest_move_of_the_host_A": 0.11, "guest_Bader_charge_e": 1.41, "guest_Hirshfeld_moment_muB": 0.0, "segregation_energy_eV": -0.61}, "rev-vdW-DF2": {"guest_Hirshfeld_moment_muB": 0.0}, "RPBE+D4": {"guest_Hirshfeld_moment_muB": 0.0}}, {"form": "in place of Cu, 0.5 Å from the plane", "such_places_per_nm2": 2.88, "r²SCAN+rVV10": {"site_without_the_guest": {"neighbours": "9 Cu at a mean 2.49 Å and 3 S at a mean 3.08 Å", "Voronoi_volume_A3": 12.6}, "guest_off_that_site_A": 0.74, "guest_to_neighbours_A": {"S": [2.39, 2.42, 2.52], "Cu": [2.57, 2.59, 2.61, 2.61, 2.66, 2.68, 2.94, 3.02, 3.05], "Mo": [3.18]}, "guest_Voronoi_volume_A3": 13.1, "largest_move_of_the_host_A": 0.41, "guest_Bader_charge_e": 1.41, "guest_Hirshfeld_moment_muB": 0.0, "segregation_energy_eV": -0.4}}, {"form": "in place of Cu, 3.1 Å from the plane", "such_places_per_nm2": 2.88, "r²SCAN+rVV10": {"site_without_the_guest": {"neighbours": "12 Cu at a mean 2.52 Å", "Voronoi_volume_A3": 11.4}, "guest_to_neighbours_A": {"Cu": [2.54, 2.55, 2.55, 2.55, 2.56, 2.56, 2.56, 2.57, 2.58, 2.6, 2.61, 2.61]}, "guest_Voronoi_volume_A3": 12.0, "largest_move_of_the_host_A": 0.08, "guest_Bader_charge_e": 1.39, "guest_Hirshfeld_moment_muB": 0.0, "segregation_energy_eV": -0.19}}, {"form": "in place of Cu, 3.2 Å from the plane", "such_places_per_nm2": 2.88, "r²SCAN+rVV10": {"site_without_the_guest": {"neighbours": "12 Cu at a mean 2.52 Å", "Voronoi_volume_A3": 11.3}, "guest_to_neighbours_A": {"Cu": [2.55, 2.55, 2.55, 2.55, 2.55, 2.55, 2.55, 2.57, 2.58, 2.59, 2.6, 2.61]}, "guest_Voronoi_volume_A3": 11.9, "largest_move_of_the_host_A": 0.13, "guest_Bader_charge_e": 1.39, "guest_Hirshfeld_moment_muB": 0.0, "segregation_energy_eV": -0.15}}, {"form": "in place of Cu, 3.2 Å from the plane", "such_places_per_nm2": 2.88, "r²SCAN+rVV10": {"site_without_the_guest": {"neighbours": "12 Cu at a mean 2.51 Å", "Voronoi_volume_A3": 11.2}, "guest_to_neighbours_A": {"Cu": [2.54, 2.54, 2.55, 2.55, 2.55, 2.55, 2.57, 2.57, 2.58, 2.58, 2.59, 2.6]}, "guest_Voronoi_volume_A3": 11.9, "largest_move_of_the_host_A": 0.19, "guest_Bader_charge_e": 1.39, "guest_Hirshfeld_moment_muB": 0.0, "segregation_energy_eV": -0.11}}, {"form": "in place of Cu, 3.2 Å from the plane", "such_places_per_nm2": 2.88, "r²SCAN+rVV10": {"site_without_the_guest": {"neighbours": "12 Cu at a mean 2.51 Å", "Voronoi_volume_A3": 11.3}, "guest_to_neighbours_A": {"Cu": [2.54, 2.55, 2.55, 2.55, 2.56, 2.56, 2.57, 2.57, 2.57, 2.58, 2.59, 2.6]}, "guest_Voronoi_volume_A3": 11.9, "largest_move_of_the_host_A": 0.2, "guest_Bader_charge_e": 1.39, "guest_Hirshfeld_moment_muB": 0.0, "segregation_energy_eV": -0.11}}, {"form": "in place of Cu, 3.3 Å from the plane (the tightest site)", "such_places_per_nm2": 2.88, "r²SCAN+rVV10": {"site_without_the_guest": {"neighbours": "12 Cu at a mean 2.50 Å", "Voronoi_volume_A3": 11.1}, "guest_to_neighbours_A": {"Cu": [2.52, 2.54, 2.55, 2.55, 2.55, 2.55, 2.55, 2.56, 2.56, 2.57, 2.57, 2.57]}, "guest_Voronoi_volume_A3": 11.8, "largest_move_of_the_host_A": 0.19, "guest_Bader_charge_e": 1.39, "guest_Hirshfeld_moment_muB": 0.0, "segregation_energy_eV": 0.0}}], "lowest_form": {"segregation_energy_eV": {"r²SCAN+rVV10": -0.61, "rev-vdW-DF2": -0.49, "RPBE+D4": -0.96}, "agreement": "The methods agree on the sign. In r²SCAN+rVV10, rev-vdW-DF2 and RPBE+D4 the interface binds the guest. They span 0.47 eV, or 49% of the largest."}, "cohesion": {"method": "The cell is parted between its two materials by 13 Å of vacuum, with a dipole correction, and relaxed. The change in the work of separation is the guest's energy on the faces less that in its lowest form at the interface (Rice and Wang's measure), so a positive one strengthens it and a negative one embrittles it. This is ideal brittle parting, with no plasticity, and it matters only as far as the guest gathers there. r²SCAN+rVV10 relaxed 4 of the potential's forms on the faces. The two materials stay joined at the cell's second interface.", "lab_check": "This sort missed its lab check, of the sign of a guest's effect on adhesion. With the guest in the lowest form that counted on either face, r²SCAN (in some cases r²SCAN+rVV10) had the right sign in 12 of 13 cases where it lowers a measured adhesion, and in 6 of 11 where it raises one (3 of 11 before we found values on oxides' faces unsound, and stopped counting them). With the guest kept on the wire's face those were 9 of 13 and 9 of 11. Most of the measurements are loose, and a bare face can be far more reactive than a real one.", "with_the_guest_on_the_face_of_the_wire": {"form": "in place of Cu, 1.9 Å beneath the outermost plane of the face of Cu", "r²SCAN+rVV10": {"site_without_the_guest": {"neighbours": "12 Cu at a mean 2.51 Å", "Voronoi_volume_A3": 11.2}, "guest_to_neighbours_A": {"Cu": [2.52, 2.52, 2.52, 2.55, 2.55, 2.56, 2.56, 2.56, 2.56, 2.62, 2.63, 2.63]}, "guest_Voronoi_volume_A3": 11.9, "largest_move_of_the_host_A": 0.13, "guest_Bader_charge_e": 1.39, "guest_Hirshfeld_moment_muB": 0.0, "change_in_work_function_eV": -0.03, "segregation_energy_eV": -0.12}, "rev-vdW-DF2": {"guest_Hirshfeld_moment_muB": 0.0}, "RPBE+D4": {"guest_Hirshfeld_moment_muB": 0.0}, "change_in_work_of_separation_eV_per_guest": {"r²SCAN+rVV10": 0.49, "rev-vdW-DF2": 0.4, "RPBE+D4": 0.78}, "at_this_coverage": {"r²SCAN+rVV10": {"J_m2": 0.08, "percent_of_the_clean_work": 7.2}}, "agreement": "The methods agree on the sign. In r²SCAN+rVV10, rev-vdW-DF2 and RPBE+D4 it raises the work of separation of the interface. They span 0.38 eV, or 49% of the largest."}, "with_the_guest_on_the_face_of_the_other_material": {"form": "added, 1.4 Å beyond the outermost plane of the face of MoS2", "r²SCAN+rVV10": {"guest_to_neighbours_A": {"S": [2.34, 2.34, 2.35], "Mo": [3.01]}, "largest_move_of_the_host_A": 0.07, "guest_Bader_charge_e": 1.2, "guest_Hirshfeld_moment_muB": 2.07, "change_in_work_function_eV": -1.36, "segregation_energy_eV": 2.4}, "rev-vdW-DF2": {"guest_Hirshfeld_moment_muB": 2.05}, "RPBE+D4": {"guest_Hirshfeld_moment_muB": 2.03}, "change_in_work_of_separation_eV_per_guest": {"r²SCAN+rVV10": 3.01, "rev-vdW-DF2": 3.12, "RPBE+D4": 2.51}, "at_this_coverage": {"r²SCAN+rVV10": {"J_m2": 0.46, "percent_of_the_clean_work": 44.5}}, "agreement": "The methods agree on the sign. In r²SCAN+rVV10, rev-vdW-DF2 and RPBE+D4 it raises the work of this parting, which isn't the easiest. They span 0.61 eV, or 20% of the largest."}}, "structure": {"about": "The lowest form at the interface, relaxed in r²SCAN+rVV10, in Å, from the guest outwards. The interface is normal to z.", "cell": [[-10.069, 4.36, 0.0], [1.259, -10.901, 0.0], [0.0, 0.0, 24.256]], "atoms": "Ti 0.00 0.00 0.00; S 0.23 -1.86 1.55; S -1.72 0.74 1.55; S 1.50 1.13 1.55; Cu 1.30 2.18 -0.66; Cu 2.52 -0.02 -0.71; Cu 1.23 -2.21 -0.66; Cu -2.53 0.04 -0.66; Cu -1.25 2.19 -0.71; Cu -1.28 -2.17 -0.71; Cu 0.00 -1.43 -2.66; Cu 1.23 0.72 -2.66; Cu -1.24 0.71 -2.66; Mo 0.00 0.00 3.17; Cu 2.50 -1.47 -2.70; Cu 0.02 2.90 -2.70; Cu -2.53 -1.43 -2.70; S -2.99 -2.18 1.67; S 3.39 -1.50 1.67; S -0.39 3.69 1.67; Cu 3.73 -2.14 -0.60; Cu -0.01 4.31 -0.60; Cu -3.73 -2.16 -0.60; Cu 3.83 2.15 -0.64; Cu -0.05 -4.40 -0.64; Cu -3.78 2.24 -0.65; Mo -1.28 -2.89 3.22; Mo -1.86 2.56 3.22; Mo 3.15 0.34 3.22; Mo -3.15 -0.38 3.26; Mo 1.91 -2.53 3.26; Mo 1.24 2.92 3.26; Cu 1.25 -3.65 -2.66; Cu 2.54 2.91 -2.66; Cu -3.79 0.74 -2.66; Cu 3.76 0.73 -2.71; Cu -1.25 -3.62 -2.71; Cu -2.51 2.90 -2.71; Cu 1.26 -0.72 -4.73; Cu -1.26 -0.72 -4.73; Cu 0.00 1.46 -4.73; Cu 2.47 -4.39 -0.55; S 0.20 -1.78 4.75; S -1.64 0.73 4.75; S 1.45 1.07 4.75; Cu -2.53 4.35 -0.70; S -1.03 -4.71 1.64; S -3.56 3.25 1.64; S 4.60 1.46 1.64; S 2.14 -4.36 1.72; Cu 0.01 -2.90 -4.72; Cu 2.51 1.47 -4.73; Cu -2.52 1.45 -4.73; Cu 3.76 -3.64 -2.61; Cu -1.24 5.07 -2.68; S -2.93 -2.19 4.81; S 3.37 -1.44 4.82; S -0.43 3.64 4.81; Cu -2.52 -2.89 -4.73; Cu 3.77 -0.73 -4.73; Cu -1.25 3.64 -4.73; Cu 2.52 -2.92 -4.72; Cu -3.79 -0.72 -4.72; Cu 1.27 3.65 -4.72; Mo 0.63 -5.43 3.26; Mo -5.02 2.18 3.26; Mo 4.40 3.27 3.26; Cu -5.06 2.90 -2.68; Cu 5.03 -4.31 -0.56; Cu -5.03 4.37 -0.70; Cu 0.00 0.01 -6.78; S -1.07 -4.71 4.79; S -3.54 3.29 4.79; S 4.62 1.43 4.79; S 5.22 -4.03 1.72; S 2.08 -4.34 4.84; S -4.80 0.38 4.84; S 2.72 3.97 4.84; Cu 2.53 -5.83 -2.61; Cu -3.78 5.09 -2.71; Cu 1.27 -5.08 -4.72; Cu -3.78 3.63 -4.73; Mo -3.77 5.09 3.22; Mo 3.78 -5.08 3.32; Cu -1.26 -2.17 -6.77; Cu 2.52 0.00 -6.77; Cu -1.25 2.19 -6.77; Cu 1.27 -2.18 -6.78; Cu -2.53 0.01 -6.79; Cu 1.27 2.20 -6.78; Cu 5.03 -2.92 -4.72; Cu -3.77 6.53 -0.70; Cu 3.82 -6.56 -0.56; Cu 3.78 -5.08 -4.70; Cu -2.51 5.82 -4.72; S 0.00 0.01 7.95; Cu 0.01 -4.35 -6.78; Cu -3.78 2.18 -6.78; Cu 3.77 2.20 -6.78; Cu -3.79 -2.16 -6.79; Cu 3.77 -2.19 -6.79; Cu 0.02 4.37 -6.79; Cu 5.04 -5.80 -2.61; S 3.97 -6.87 1.72; Cu -2.51 4.37 -6.75; Cu 2.53 -4.36 -6.81; S 1.89 -2.50 7.92; S -3.12 -0.36 7.92; S 1.24 2.90 7.92; S -1.24 -2.90 7.95; S 3.15 0.39 7.95; S -1.90 2.54 7.95; Cu 0.00 -1.46 -8.81; Cu -1.27 0.75 -8.81; Cu 1.27 0.74 -8.81; Cu -5.04 5.82 -4.72; Cu -5.03 7.29 -2.68; Cu -2.52 -1.43 -8.84; Cu 2.51 -1.45 -8.84; Cu 0.02 2.92 -8.84; Cu -5.04 4.36 -6.75; Cu 5.03 -4.36 -6.81; Cu -1.26 -3.63 -8.79; Cu 3.79 0.74 -8.79; Cu -2.52 2.92 -8.79; S -4.39 -3.28 7.92; S -5.02 2.21 7.92; S -0.65 5.46 7.92; Cu 1.26 -3.65 -8.87; Cu -3.79 0.75 -8.87; Mo 0.22 -1.80 9.51; Cu 2.54 2.93 -8.87; Mo -1.68 0.73 9.51; Mo 1.47 1.11 9.51; Cu 5.03 -7.25 -4.72; S 3.78 -5.08 7.87; Cu -3.78 6.56 -6.75; Mo -2.93 -2.17 9.48; Cu 3.78 -6.52 -6.81; Mo 3.36 -1.44 9.48; Mo -0.42 3.65 9.48; S -3.77 5.10 7.96; Cu -1.25 5.08 -8.82; Cu 3.77 -3.62 -8.91; Cu -5.05 2.92 -8.82; Mo 2.11 -4.34 9.44; Mo -4.82 0.37 9.44; Mo -1.04 -4.71 9.51; Mo -3.56 3.28 9.51; Cu -3.77 5.10 -8.75; Cu -1.24 -0.69 -10.83; Cu 1.23 -0.71 -10.83; Cu 0.01 1.44 -10.83; Cu 2.53 -5.81 -8.91; S 0.00 0.01 11.12; Cu -0.03 -2.92 -10.85; Cu -2.52 1.51 -10.85; Cu 2.56 1.44 -10.85; Cu -2.46 -2.89 -10.84; Cu 3.75 -0.67 -10.84; Cu -1.28 3.60 -10.84; S 1.93 -2.56 11.05; S -3.18 -0.37 11.05; S 1.26 2.96 11.05; S -1.25 -2.89 11.10; S 3.15 0.38 11.10; S -1.88 2.55 11.10; Cu 2.45 -2.88 -10.94; Cu -3.73 -0.66 -10.94; Cu 1.28 3.58 -10.94; Cu 5.04 -5.79 -8.91; Cu -3.80 3.68 -10.79; Cu 1.21 -5.14 -10.94; S 0.68 -5.42 11.05; S 5.03 -2.22 11.05; Mo 3.98 -6.89 9.44; Cu 5.01 -2.82 -10.94; Mo -5.46 5.83 9.51; Cu -5.02 7.29 -8.82; Cu -2.53 5.79 -10.79; Cu 3.78 -5.07 -10.98; S 3.78 -5.07 11.00; S -3.77 5.10 11.11; Cu -4.99 5.83 -10.79; Cu 5.11 -7.27 -10.94; S 5.63 -7.59 11.05"}, "run_times": ["r²SCAN+rVV10 stresses of the perfect crystal, for its lattice, in the DFT code (1 atoms): 5 s on 16 vCPUs (AMD EPYC).", "relaxations with the learned potential PET-MAD, which propose the guest's sites, 3 runs (108 to 186 atoms): 104 to 294 s each on 16 vCPUs (AMD EPYC, Intel Xeon).", "r²SCAN+rVV10 relaxation, 4 runs (108 to 109 atoms): 95 to 424 s each on 8 vCPUs (AMD EPYC, Intel Xeon).", "r²SCAN+rVV10 single point, with a search for lower electronic states, in the DFT code, 3 runs (108 to 186 atoms): 372 to 1,392 s each on 16 vCPUs (AMD EPYC, Intel Xeon).", "rev-vdW-DF2 stresses of the perfect crystal, for its lattice, in the DFT code (1 atoms): 6 s on 16 vCPUs (AMD EPYC).", "rev-vdW-DF2 single point, with a search for lower electronic states, in the DFT code, 2 runs (108 atoms): 590 to 1,181 s each on 8 vCPUs (AMD EPYC, Intel Xeon).", "RPBE+D4 stresses of the perfect crystal, for its lattice, in the DFT code (1 atoms): 6 s on 16 vCPUs (AMD EPYC).", "RPBE+D4 single point, with a search for lower electronic states, in the DFT code, 2 runs (108 atoms): 540 to 1,121 s each on 8 vCPUs (Intel Xeon).", "r²SCAN+rVV10 relaxation, 10 runs (186 atoms): 282 to 963 s each on 16 vCPUs (AMD EPYC, AMD EPYC 9755, Intel Xeon, Intel Xeon Platinum 8488C).", "r²SCAN+rVV10 single point, with a search for lower electronic states, in the DFT code, 10 runs (186 to 187 atoms): 42 to 77 s each on one H100.", "rev-vdW-DF2 single point, with a search for lower electronic states, in the DFT code, 6 runs (186 to 187 atoms): 33 to 52 s each on one H100.", "RPBE+D4 single point, with a search for lower electronic states, in the DFT code, 6 runs (186 to 187 atoms): 30 to 50 s each on one H100.", "r²SCAN+rVV10 relaxation, 5 runs (186 to 187 atoms): 20 to 42 s each on one H100.", "r²SCAN+rVV10 single point, with a search for lower electronic states, in the DFT code (186 atoms): 1,332 s on 32 vCPUs (Intel Xeon)."]}